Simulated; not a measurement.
{"formula": "Sr2PdGa2", "space_group": "C2/m", "property": "optical response and colour of a metal", "method": {"name": "r²SCAN", "program": "dft", "known_error": "In our tests on 21 metals, its reflectance near 633 nm missed the measured one by 4 percentage points in the median, but by 19 to 28 in copper, TiN and AuAl₂, and in an earlier test by 38 in VN."}, "notes": ["The spectrum is that of independent particles, without local fields or spin–orbit coupling. The free electrons' damping isn't calculated, but taken as 0.1 eV. The transitions between bands are smeared by 0.1 eV, and their lifetimes, which would smooth peaks and dips, are left out.", "A reflectance is a flat surface's at normal incidence, and the colour is that of its mirror reflection in daylight. They and ε are means over polarisations. The film is free-standing and has that mean ε, and the sunlight is AM1.5G. The sphere is far smaller than the wavelength, and a value for a range is a mean over photon energy.", "The lowest plasmon is taken as the first energy at which ε₁ rises through zero with an ε₂ under 2, or under 5 if that zero is sharp. The strongest peak of energy loss can lie far higher. Over 8 eV ε₁ often grazes zero, so the plasmon can be many eV wide, and another zero could have counted. Its energy hasn't been tested against measurement."], "structure": {"cell": {"a": 11.629, "b": 4.384, "c": 11.396, "beta": 115.49}, "sites": [["Sr", "4i", 0.008, 0, 0.1641], ["Sr", "4i", 0.1913, 0, 0.6132], ["Pd", "4i", 0.2967, 0, 0.1651], ["Ga", "4i", 0.3082, 0, 0.9404], ["Ga", "4i", 0.4884, 0, 0.6156]], "relaxed_in": "r²SCAN", "starting_structure": "a calculated one from the Alexandria database"}, "values": {"unscreened_plasma_energy_of_free_electrons_eV": 3.25, "least_unscreened_plasma_energy_over_polarisations_eV": 1.83, "polarisation_of_plasmon_and_onset": "in the direction in which the crystal conducts best", "lowest_plasmon_eV": 11.43, "interband_onset_eV": null, "reflectance_percent": {"450 nm": 52, "550 nm": 60, "633 nm": 63, "650 nm": 63}, "permittivity_at_633_nm": {"ε1": -8.1, "ε2": 14}, "interband_ε2": {"0.5 eV": 65, "0.75 eV": 45, "1 eV": 30, "1.25 eV": 23, "1.5 eV": 18, "2 eV": 13, "3 eV": 6.3, "5 eV": 3.4}, "plasmonic_quality_−ε1/ε2_at_633_nm": 0.58, "colour_CIELAB": {"L*": 82, "a*": 1, "b*": 8, "C*": 8}, "sunlight_absorbed_by_an_opaque_piece_percent": 38, "daylight_through_a_10_nm_film_percent": 38, "width_of_hyperbolic_range_eV": 0.0, "absorption_of_a_small_sphere_in_water_um2_per_um3": {"400 to 700 nm": 31, "700 to 1350 nm": 5.6}, "mean_interband_ε2_from_800_to_2500_nm": 33}, "ground_state": {"method": "r²SCAN", "program": "dft", "energy_above_hull_meV_per_atom": 44, "magnetic_order": "none"}, "notes_on_the_results": {"notes": ["The free electrons' plasma energy is 3.25 eV (4.6 along b, 2.6 perpendicular to the ab plane and 1.8 along a). The plasmon is given for light polarised in the direction in which the crystal conducts best. That polarisation's ε₁ first rises through zero at 5.02 eV, but with an ε₂ of 2.6 that is too damped to count as a plasmon. With such a loss a zero counts only if its width is under a fifth of its energy, and this one's width is 1.78 eV. The lowest zero that is sharp, or has little loss, is the plasmon at 11.43 eV.", "For light polarised in the direction in which the crystal conducts best, the ε₂ of the transitions between bands is already over 1 at 0.3 eV, the lowest energy that is looked at, so no onset is given. A clear window, in which it stays under 1 just above the plasmon, is looked for only where the plasmon lies under 5 eV.", "At 633 nm, depending on the polarisation, the reflectance runs from 58 to 66%, a contrast of 9 points by the unrounded values.", "The absorption of a small sphere of it in water has no strong, clear peak between 0.5 and 5 eV, but rises to 88 μm² per μm³ by 5 eV. The sphere's plasmon needs ε₁ near −3.5 and a small ε₂.", "From 5.02 eV to 6.95 eV, ε₁ is negative for one polarisation and positive for another, and that is the widest of several such stretches. But to count as hyperbolic it has to be larger in size than ε₂ in both, and no such range is 0.05 eV wide. Within that stretch it comes nearest at 5.40 eV, where ε is −1.4 + 4.0i perpendicular to the ab plane and 0.84 + 3.0i along b."]}, "run_times": {"this_property": ["r²SCAN single point with independent-particle optics (10 atoms, 240 k-points, 120-point k-mesh for the optics, 169 bands, k·p interpolation between the k-points): 40 s on 16 vCPUs (AMD EPYC)."]}}